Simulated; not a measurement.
{"formula": "BiAuO3", "space_group": "Pnma", "property": "electric field gradients and quadrupole couplings", "method": {"name": "r²SCAN+rVV10", "program": "dft", "known_error": "These runs use's own PAW data, which differ from the ground state's."}, "notes": ["Spin–orbit coupling is left out, which can move the gradients at and beside Bi and Au. In our tests it moved some heavy elements' by next to nothing, and Bi's in Bi₂Se₃ by over half.", "The remaining notes are on the crystal's structure and ground state.", "In our tests on compounds of Rh, Ir, Pd, Pt or Au with oxygen or a halogen, the gap in r²SCAN+rVV10 was typically 30 to 50% narrower than HSE06's, which may itself be too wide."], "caution": "Some of these results are doubtful; see the notes after them.", "values": {"sites": {"Bi": {"Vzz_1e21_V_per_m2": -9.37, "asymmetry": 0.97, "isotope": "209Bi", "quadrupole_coupling_size_MHz": 95.6, "highest_NQR_line_MHz": 14.6}, "Au": {"Vzz_1e21_V_per_m2": -18.1, "asymmetry": 0.61, "isotope": "197Au", "quadrupole_coupling_size_MHz": 240, "highest_NQR_line_MHz": 127}, "O1": {"Vzz_1e21_V_per_m2": -10.2, "asymmetry": 0.89, "isotope": "17O", "quadrupole_coupling_size_MHz": 6.31, "highest_NQR_line_MHz": 1.7}, "O2": {"Vzz_1e21_V_per_m2": 11.0, "asymmetry": 0.36, "isotope": "17O", "quadrupole_coupling_size_MHz": 6.79, "highest_NQR_line_MHz": 1.99}}}, "structure": {"cell": {"a": 7.458, "b": 6.935, "c": 5.59}, "sites": [["Bi", "4c", 0.0915, 0.25, 0.4824], ["Au", "4a", 0, 0, 0], ["O", "4c", 0.4291, 0.25, 0.657], ["O", "8d", 0.1212, 0.5467, 0.6875]], "relaxed_in": "r²SCAN+rVV10", "starting_structure": "a calculated one from the Alexandria database"}, "ground_state": {"method": "r²SCAN+rVV10", "program": "dft", "energy_above_hull_meV_per_atom": 40, "magnetic_order": "none"}, "notes_on_the_results": {"notes": ["The gradients are for atoms at rest. Vzz is the tensor's principal value of largest size. A coupling is the size of eQVzz/h, for the isotope's tabulated quadrupole moment Q (Stone, IAEA, INDC(NDS)-0833, 2021, and for Bi arXiv:2503.19488). A site's number counts its element's sites in the structure's order.", "By Löwdin's projections in the DFT code, Bi's p orbital along the axis of Vzz holds 0.55 electrons, and the two across it 0.56 each on average. These counts move charge from anions to cations, so they compare only between sites with like neighbours, and to about 0.03 electron. In our tests an imbalance of under 0.2 electron followed the gradient poorly.", "The gradient at Au is less sure than the known error says. Those of linear gold(I) were 11 to 38% too small, and those of square-planar gold(III) up to 1.9 mm/s off, most of all where the measured one is near zero.", "Where the asymmetry is near 1, Vzz's sign and axis say little.", "The remaining notes are on the crystal's structure and ground state.", "Another structure of this formula, one built by analogy with a form of LaAuO₃, in space group Pbcm, lies 34 meV per atom below the crystal."]}, "run_times": {"this_property": ["r²SCAN+rVV10 single point with electric field gradients (20 atoms, 144 k-points): 59 s on 4 vCPUs (Intel Xeon).", "r²SCAN+rVV10 single point (20 atoms, 144 k-points): 11 s on 16 vCPUs (AMD EPYC).", "Together these used 6.9 vCPU-minutes."]}}